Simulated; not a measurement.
{"about": "The threshold displacement energy is the least kinetic energy that one atom of a crystal has to be given for a defect to be left behind. It decides which ions and electrons damage the crystal in plasma etching, ion implantation and electron microscopy, and it depends strongly on the direction of the kick.", "case": "W, bonded to 6 Se, in WSe2 (2H structure), kicked in one direction (about 3° off [1 1 −2 0], 46° from pointing at a bonded neighbour)", "series": ["Displacing W, bonded to 6 Se, in WSe2 (2H structure), as the kick's direction (indexed in hexagonal axes) changes", "Displacing an atom A, bonded to 6 X, in crystals AX2 of the 2H structure, with the kick's direction fixed (about 3° off [1 1 −2 0], 46° from pointing at a bonded neighbour), as the crystal changes"], "method": "Born–Oppenheimer molecular dynamics in r²SCAN, in VASP (plane waves to 300 eV, the PAW files W_sv, Se, the Γ point alone, no spin, and Gaussian smearing of 0.1 eV), in a cell of 168 atoms at the lattice constants of r²SCAN+rVV10. One atom of the relaxed crystal is given the kick, and our own velocity Verlet integrator moves the atoms on VASP's forces. Friction on the half of the atoms that lie farthest from the kick stands in for the rest of the crystal. A trajectory ends once every atom is back on a site of its own element, though not necessarily its first one, or once the damage has stopped changing. What is left is then relaxed, and counts as damage if an atom is still out of place and the cell lies over 0.5 eV above the perfect one. The kick is raised in strides of 20%, or more while no atom gets far, and the first stride that leaves damage is halved. Where an atom first went over 1.8 bonds and came back, at under two thirds of the threshold, the kicks 9.5% on either side are tried too. This direction was run again in a slightly larger cell of another shape. The first, which other directions use, repeats along the kick after only five metal atoms, and in MoS2 and WS2 kicks slid that whole endless row, which passed for damage. This is the bulk crystal, in which the next layer stops an atom that would leave a monolayer.", "limits": "The nuclei are classical and start at rest, with no thermal or zero-point motion, which would blur the threshold. The electrons stay in their lowest state without spin, so excited states and doping play no part. The cell as a whole is neutral, though a vacancy and an interstitial in it can take opposite charges. Damage counts as lasting if it's still there at the end, however small the barrier to its healing, so much of it may not survive at room temperature. A stronger kick doesn't always leave more damage, and a narrow window of damage can be missed between the kicks that were tried, or below them.", "tests_of_the_method": "The cell's size, the friction and the rules for ending a trajectory were tested without DFT, on 180 thresholds in eight classical models of Si, diamond, SiC, GaN, CdTe, quartz and MgO, against longer runs in cells of about 4,000 atoms with no friction, and with the damage relaxed in both. Of the thresholds for any damage, 60% were the same and 86% within 20%, but 8% differed by over a factor of 1.5, and those for a vacancy and an interstitial did about as well. In the same models a search in steps of 9.5% found a lower window of damage in a tenth of the cases, a median 30% lower. The PAW files' errors at short range are from two free atoms' energy in r²SCAN, in VASP at 400 eV, less that with all electrons, in PySCF. Of 24 relaxed vacancy–interstitial pairs that were drawn at random (in Al2O3, AlN, GaAs, Ge, MgO, Si3N4, SiC, SiGe, SiO2), and run for 0.5 ps at about 250 K, 24 lasted. ", "lab_check": "In crystals of this sort these thresholds haven't been checked against measurements. In oxides, the same method's least thresholds for O came out 60% and 72% under two measured ones.", "crystal_in_r²SCAN": {"name": "WSe2 (2H structure)", "axes_in_which_directions_are_indexed_Å": {"a": [3.305, 0.0, 0.0], "b": [-1.653, 2.863, 0.0], "c": [0.0, 0.0, 13.18]}, "volume_per_atom_Å³": 20.78, "masses_Da": {"W": 183.84, "Se": 78.97}, "shortest_distance_between_the_supercell's_images_Å": 15.8, "the_struck_atom's_bonds_Å": {"Se": [2.53, 2.53, 2.53, 2.53, 2.53, 2.53]}, "note": "The cell, and so its axes and volume, are r²SCAN+rVV10's.", "the_struck_atom's_Bader_charge": 1.09, "mean_Bader_charges": {"W": 1.09, "Se": -0.55}}, "direction": {"name": "about 3° off [1 1 −2 0], 46° from pointing at a bonded neighbour", "unit_vector": [0.502, 0.863, 0.053], "atoms_near_its_line": [{"element": "Se", "ahead_Å": 1.56, "aside_Å": 2.0}, {"element": "Se", "ahead_Å": 1.74, "aside_Å": 1.84}, {"element": "W", "ahead_Å": 3.3, "aside_Å": 0.18}, {"element": "Se", "ahead_Å": 3.4, "aside_Å": 2.41}, {"element": "Se", "ahead_Å": 4.86, "aside_Å": 2.16}]}, "threshold_displacement_energy_in_r²SCAN": {"for_any_lasting_damage": {"eV": 23.7, "between_eV": [22.6, 24.8]}, "for_a_vacancy_and_an_interstitial": "None of the kicks that were tried, up to 74.0 eV, left it.", "about": "Each is the middle of the two kicks that it lies between. The second needs an empty site: one that is left over when as many sites as possible are each given an atom of their own, within 0.8 of their shortest bond, or 0.65 for an atom of another element that has a nearer site. The second is usually sought up to three times the first, or 153 eV. The first also counts switched bonds and swapped atoms, if they cost over 0.5 eV. Either counts damage among any of the crystal's elements, and not only the struck one."}, "kicks_tried_in_r²SCAN": [{"kick_eV": 6.91, "outcome": "no damage: the crystal healed", "farthest_move_of_the_struck_atom_Å": 0.93, "most_kinetic_energy_of_another_atom_eV": 1.0, "fs": 70, "steps": 14, "drift_in_energy_as_percent_of_the_kick": 0.1}, {"kick_eV": 11.9, "outcome": "no damage: the crystal healed", "farthest_move_of_the_struck_atom_Å": 1.31, "most_kinetic_energy_of_another_atom_eV": 1.6, "fs": 252, "steps": 42, "drift_in_energy_as_percent_of_the_kick": -0.1}, {"kick_eV": 17.2, "outcome": "no damage: the crystal healed", "farthest_move_of_the_struck_atom_Å": 1.99, "most_kinetic_energy_of_another_atom_eV": 4.2, "fs": 395, "steps": 67, "drift_in_energy_as_percent_of_the_kick": 0.0}, {"kick_eV": 20.6, "outcome": "no damage: the crystal healed", "farthest_move_of_the_struck_atom_Å": 2.0, "most_kinetic_energy_of_another_atom_eV": 6.2, "fs": 559, "steps": 97, "drift_in_energy_as_percent_of_the_kick": -0.3}, {"kick_eV": 22.6, "outcome": "no damage: the crystal healed", "farthest_move_of_the_struck_atom_Å": 1.98, "most_kinetic_energy_of_another_atom_eV": 7.5, "fs": 565, "steps": 100, "drift_in_energy_as_percent_of_the_kick": -0.3}, {"kick_eV": 24.8, "outcome": "damage with no empty site (atoms between sites or sharing one: 2 W)", "farthest_move_of_the_struck_atom_Å": 2.0, "most_kinetic_energy_of_another_atom_eV": 8.9, "stored_energy_eV": 7.19, "fs": 654, "steps": 114, "drift_in_energy_as_percent_of_the_kick": -0.4}, {"kick_eV": 29.7, "outcome": "damage with no empty site (atoms between sites or sharing one: 2 W)", "farthest_move_of_the_struck_atom_Å": 2.26, "most_kinetic_energy_of_another_atom_eV": 12.2, "stored_energy_eV": 7.19, "fs": 910, "steps": 150, "drift_in_energy_as_percent_of_the_kick": -0.9}, {"kick_eV": 35.7, "outcome": "damage with no empty site (atoms between sites or sharing one: 3 W)", "farthest_move_of_the_struck_atom_Å": 2.47, "most_kinetic_energy_of_another_atom_eV": 16.6, "stored_energy_eV": 10.31, "fs": 689, "steps": 125, "drift_in_energy_as_percent_of_the_kick": -0.7}, {"kick_eV": 42.8, "outcome": "no damage: the crystal healed", "farthest_move_of_the_struck_atom_Å": 2.59, "most_kinetic_energy_of_another_atom_eV": 22.1, "fs": 1186, "steps": 210, "drift_in_energy_as_percent_of_the_kick": -1.4}, {"kick_eV": 51.4, "outcome": "damage with no empty site (atoms between sites or sharing one: 4 W)", "farthest_move_of_the_struck_atom_Å": 2.56, "most_kinetic_energy_of_another_atom_eV": 29.3, "stored_energy_eV": 12.11, "fs": 1592, "steps": 270, "drift_in_energy_as_percent_of_the_kick": -1.6}, {"kick_eV": 61.6, "outcome": "no damage: the crystal healed", "farthest_move_of_the_struck_atom_Å": 2.51, "most_kinetic_energy_of_another_atom_eV": 38.2, "fs": 1705, "steps": 297, "drift_in_energy_as_percent_of_the_kick": -1.5}, {"kick_eV": 74.0, "outcome": "damage with no empty site (atoms between sites or sharing one: 4 W)", "farthest_move_of_the_struck_atom_Å": 2.6, "most_kinetic_energy_of_another_atom_eV": 49.4, "stored_energy_eV": 12.11, "fs": 1633, "steps": 302, "drift_in_energy_as_percent_of_the_kick": -1.5}], "course_of_the_weakest_damaging_kick_in_r²SCAN": {"kick_eV": 24.8, "columns": ["fs", "the struck atom's distance from its site, Å", "its kinetic energy, eV", "the cell's potential energy, eV"], "rows": [[9.7, 0.49, 22.29, 2.47], [14.42, 0.71, 19.65, 4.88], [19.48, 0.93, 16.56, 7.27], [28.0, 1.26, 11.67, 9.9], [43.21, 1.65, 2.82, 12.75], [63.04, 1.81, 0.59, 12.33], [96.6, 1.92, 0.18, 18.04], [140.7, 1.93, 0.27, 16.87], [213.95, 1.95, 0.69, 16.34], [313.57, 1.79, 0.52, 15.03], [469.51, 1.64, 0.72, 13.93]], "highest_potential_energy": {"eV": 19.28, "as_percent_of_the_kick": 78, "fs": 241.7, "the_struck_atom's_distance_from_its_site_Å": 1.93}, "most_kinetic_energy_of_another_atom": {"element": "W", "eV": 8.85, "fs": 59.3}, "closest_approaches_Å": {"Se–Se": 2.62, "Se–W": 1.99, "W–W": 1.89}, "error_of_the_PAW_files_for_two_free_atoms_that_close_as_percent_of_the_kick": {"Se–W": 0.0, "W–W": 1.4}}, "what_it_leaves_in_r²SCAN": {"kick_eV": 24.8, "the_struck_atom_ends": "between sites, 1.8 Å from its start", "empty_sites": [], "atoms_out_of_place": 2, "those_atoms": [{"atom": "the struck W (number 0)", "moved_Å": 1.76, "nearest_site": "W", "from_that_site_Å": 1.64, "neighbours_Å": [["Se", 2.38], ["Se", 2.38], ["Se", 2.68], ["Se", 2.69], ["Se", 2.74], ["Se", 2.75], ["W", 2.77], ["W", 2.83]]}, {"atom": "another W (number 6)", "moved_Å": 1.4, "nearest_site": "W", "from_that_site_Å": 1.4, "neighbours_Å": [["Se", 2.5], ["Se", 2.5], ["Se", 2.54], ["Se", 2.54], ["W", 2.56], ["W", 2.57], ["Se", 2.73], ["Se", 2.73]]}], "atoms_that_took_a_like_atom's_site": 0, "stored_energy_eV": 7.19, "stored_as_percent_of_the_kick": 29}, "energies_by_method": {"about": "Single points in VASP, without spin, on the r²SCAN structures from the kick of 24.8 eV, each less the perfect cell's energy in the same method. They show how far the methods agree on the energies behind the threshold, and aren't thresholds themselves.", "potential_energy_of_its_highest_frame": {"r²SCAN": {"eV": 19.28}, "PBEsol": {"eV": 18.26, "percent_over_r²SCAN": -5.3}, "RPBE": {"eV": 18.47, "percent_over_r²SCAN": -4.2}, "HSE06": {"eV": 20.45, "percent_over_r²SCAN": 6.1}, "with_other_settings": {"r²SCAN on four k-points": {"eV": 19.28, "percent_over_r²SCAN": 0.0}}, "the_methods_agree_on_its_sign": true}, "energy_stored_in_the_relaxed_damage": {"r²SCAN": {"eV": 7.19}, "PBEsol": {"eV": 6.91, "percent_over_r²SCAN": -3.9}, "RPBE": {"eV": 7.17, "percent_over_r²SCAN": -0.3}, "HSE06": {"eV": 7.49, "percent_over_r²SCAN": 4.1}, "with_other_settings": {"r²SCAN on four k-points": {"eV": 7.18, "percent_over_r²SCAN": -0.2}}, "the_methods_agree_on_its_sign": true}, "spin": "In r²SCAN, a start from parallel moments on the atoms around the damage finds no lower state with spin."}, "projectiles_from_r²SCAN's_threshold_for_any_damage": {"about": "The least energy with which each could hand a free atom of this element 23.7 eV, in one head-on collision. These aren't a real ion's thresholds: it loses energy on its way in and pushes on several atoms at once, but in a compound can hand on more by way of another element's atom.", "ions_eV": {"H": 1090.0, "He": 284.0, "B": 113.0, "F": 69.8, "Ar": 40.4, "As": 28.8, "Xe": 24.4}, "electron_keV": 1000.0}, "doubts": ["Some of these results are doubtful; see the notes after them."], "structures": {"about": "Lengths are in Å, positions are Cartesian, and atoms are counted from 0.", "primitive_cell": {"symbols": ["W", "W", "Se", "Se", "Se", "Se"], "cell": [[3.3054, 0.0, 0.0], [-1.6527, 2.8625, 0.0], [0.0, 0.0, 13.1797]], "positions": [[0.0, 1.9084, 3.2949], [1.6527, 0.9542, 9.8848], [0.0, 1.9084, 8.2177], [1.6527, 0.9542, 4.962], [1.6527, 0.9542, 1.6278], [0.0, 1.9084, 11.5519]]}, "struck_atom_of_the_primitive_cell": 0, "supercell_in_primitive_vectors": [[1, 3, -1], [3, 3, 1], [6, 2, 0]], "struck_atom_of_the_supercell": {"number": 0, "starts_at": [0.0, 1.909, 3.295]}, "supercell_after_the_kick_of_24.8_eV": {"symbols": ["W", "W", "Se", "Se", "Se", "Se", "W", "W", "Se", "Se", "Se", "Se", "W", "W", "Se", "Se", "Se", "Se", "W", "W", "Se", "Se", "Se", "Se", "W", "W", "Se", "Se", "Se", "Se", "W", "W", "Se", "Se", "Se", "Se", "W", "W", "Se", "Se", "Se", "Se", "W", "W", "Se", "Se", "Se", "Se", "W", "W", "Se", "Se", "Se", "Se", "W", "W", "Se", "Se", "Se", "Se", "W", "W", "Se", "Se", "Se", "Se", "W", "W", "Se", "Se", "Se", "Se", "W", "W", "Se", "Se", "Se", "Se", "W", "W", "Se", "Se", "Se", "Se", "W", "W", "Se", "Se", "Se", "Se", "W", "W", "Se", "Se", "Se", "Se", "W", "W", "Se", "Se", "Se", "Se", "W", "W", "Se", "Se", "Se", "Se", "W", "W", "Se", "Se", "Se", "Se", "W", "W", "Se", "Se", "Se", "Se", "W", "W", "Se", "Se", "Se", "Se", "W", "W", "Se", "Se", "Se", "Se", "W", "W", "Se", "Se", "Se", "Se", "W", "W", "Se", "Se", "Se", "Se", "W", "W", "Se", "Se", "Se", "Se", "W", "W", "Se", "Se", "Se", "Se", "W", "W", "Se", "Se", "Se", "Se", "W", "W", "Se", "Se", "Se", "Se"], "cell": [[-1.6527, 8.5876, -13.1797], [4.9581, 8.5876, 13.1797], [16.5269, 5.7251, 0.0]], "positions": [[1.2, 3.2, 3.28], [1.65, 0.96, 9.88], [0.0, 1.91, 8.21], [1.63, 1.06, 4.85], [1.64, 1.05, 1.72], [0.0, 1.91, 11.54], [2.85, 5.51, 3.29], [3.31, 3.82, 9.88], [1.66, 4.78, 8.21], [3.34, 3.65, 4.95], [3.35, 3.65, 1.63], [1.65, 4.77, 11.54], [5.19, 4.49, 3.29], [6.61, 3.82, 9.89], [4.96, 4.77, 8.22], [6.72, 3.71, 5.05], [6.73, 3.71, 1.54], [4.96, 4.77, 11.55], [3.21, 8.05, 3.29], [4.96, 6.68, 9.89], [3.31, 7.64, 8.22], [4.78, 6.6, 4.87], [4.78, 6.6, 1.71], [3.3, 7.64, 11.55], [1.67, 10.63, 3.3], [3.3, 9.54, 9.89], [1.65, 10.5, 8.23], [3.3, 9.78, 5.05], [3.3, 9.78, 1.54], [1.65, 10.5, 11.56], [8.25, 4.74, 3.3], [9.92, 3.82, 9.89], [8.27, 4.77, 8.22], [9.91, 3.81, 4.97], [9.91, 3.81, 1.63], [8.26, 4.77, 11.55], [6.52, 7.61, 3.29], [8.26, 6.68, 9.88], [6.61, 7.63, 8.22], [8.17, 6.66, 4.96], [8.17, 6.66, 1.63], [6.61, 7.64, 11.55], [4.95, 10.58, 3.3], [6.61, 9.54, 9.89], [4.96, 10.5, 8.23], [6.57, 9.53, 4.95], [6.57, 9.53, 1.64], [4.96, 10.5, 11.55], [3.3, 13.45, 3.3], [4.96, 12.41, 9.89], [3.31, 13.36, 8.22], [4.98, 12.49, 4.96], [4.97, 12.49, 1.64], [3.3, 13.37, 11.54], [9.83, 7.62, 3.3], [11.57, 6.68, 9.88], [9.91, 7.63, 8.22], [11.46, 6.67, 4.98], [11.48, 6.66, 1.62], [9.92, 7.63, 11.54], [8.24, 10.48, 3.29], [9.92, 9.54, 9.88], [8.26, 10.5, 8.22], [9.88, 9.52, 4.96], [9.88, 9.52, 1.63], [8.27, 10.49, 11.55], [6.64, 13.39, 3.29], [8.26, 12.4, 9.89], [6.61, 13.36, 8.22], [8.27, 12.39, 4.96], [8.26, 12.39, 1.63], [6.61, 13.36, 11.55], [4.95, 16.25, 3.29], [6.61, 15.27, 9.89], [4.96, 16.22, 8.21], [6.63, 15.3, 4.95], [6.63, 15.3, 1.63], [4.95, 16.23, 11.54], [13.14, 7.53, 3.31], [14.87, 6.68, 9.88], [13.22, 7.63, 8.21], [14.78, 6.66, 4.96], [14.82, 6.68, 1.7], [13.22, 7.63, 11.54], [11.54, 10.46, 3.29], [13.22, 9.54, 9.88], [11.57, 10.49, 8.22], [13.23, 9.51, 4.91], [13.23, 9.5, 1.68], [11.57, 10.49, 11.54], [9.94, 13.31, 3.29], [11.57, 12.4, 9.88], [9.92, 13.36, 8.22], [11.59, 12.36, 4.96], [11.59, 12.36, 1.62], [9.92, 13.35, 11.55], [8.33, 16.19, 3.29], [9.92, 15.26, 9.89], [8.27, 16.22, 8.22], [9.96, 15.2, 4.96], [9.96, 15.2, 1.63], [8.26, 16.22, 11.55], [6.85, 18.88, 3.29], [8.26, 18.13, 9.89], [6.61, 19.08, 8.22], [8.4, 18.02, 5.02], [8.41, 18.02, 1.56], [6.61, 19.09, 11.54], [14.93, 10.52, 3.29], [16.53, 9.54, 9.87], [14.87, 10.5, 8.22], [16.4, 9.6, 5.13], [16.41, 9.62, 1.43], [14.88, 10.49, 11.54], [13.23, 13.34, 3.29], [14.88, 12.4, 9.89], [13.22, 13.36, 8.22], [14.9, 12.44, 4.95], [14.9, 12.44, 1.63], [13.22, 13.36, 11.55], [11.6, 16.17, 3.29], [13.22, 15.27, 9.89], [11.57, 16.22, 8.23], [13.25, 15.24, 4.96], [13.25, 15.25, 1.63], [11.57, 16.22, 11.56], [9.99, 19.02, 3.29], [11.57, 18.13, 9.89], [9.92, 19.08, 8.23], [11.62, 18.07, 4.97], [11.63, 18.07, 1.62], [9.92, 19.09, 11.55], [16.47, 13.49, 3.29], [18.18, 12.41, 9.88], [16.53, 13.36, 8.22], [18.15, 12.61, 4.98], [18.15, 12.61, 1.61], [16.53, 13.36, 11.55], [14.88, 16.26, 3.29], [16.53, 15.27, 9.89], [14.87, 16.22, 8.23], [16.53, 15.38, 4.97], [16.53, 15.38, 1.62], [14.87, 16.22, 11.56], [13.23, 19.07, 3.3], [14.87, 18.13, 9.89], [13.22, 19.08, 8.23], [14.87, 18.15, 4.97], [14.87, 18.16, 1.62], [13.22, 19.08, 11.55], [16.49, 19.13, 3.3], [18.18, 18.13, 9.89], [16.53, 19.08, 8.22], [18.17, 18.24, 4.97], [18.17, 18.25, 1.63], [16.53, 19.09, 11.55], [14.83, 21.95, 3.3], [16.53, 20.99, 9.88], [14.87, 21.94, 8.22], [16.48, 21.01, 4.98], [16.49, 21.02, 1.63], [14.88, 21.95, 11.55], [18.13, 21.95, 3.31], [19.83, 21.0, 9.88], [18.18, 21.95, 8.21], [19.83, 21.07, 4.97], [19.82, 21.07, 1.63], [18.18, 21.95, 11.54]]}}, "notes_on_the_results": {"doubts": ["At 24.8 eV an atom ends 0.70 bonds from its own site, close to where that site would count as empty or not, so the threshold for a vacancy may rest on our choice of that limit.", "At 29.7 eV an atom ends 0.69 bonds from its own site, close to where that site would count as empty or not, so the threshold for a vacancy may rest on our choice of that limit.", "At 35.7 eV an atom ends 0.77 bonds from its own site, close to where that site would count as empty or not, so the threshold for a vacancy may rest on our choice of that limit.", "At 51.4 eV an atom ends 0.74 bonds from its own site, close to where that site would count as empty or not, so the threshold for a vacancy may rest on our choice of that limit.", "At 74.0 eV an atom ends 0.74 bonds from its own site, close to where that site would count as empty or not, so the threshold for a vacancy may rest on our choice of that limit."]}, "run_times": ["r²SCAN+rVV10 relaxation of the crystal's own cell in VASP (6 atoms): 767 s on 16 vCPUs (AMD EPYC).", "r²SCAN relaxation in VASP (168 atoms): 749 s on 32 vCPUs (AMD EPYC).", "a leg of a r²SCAN trajectory in VASP, 20 runs (168 atoms): 1,179 to 7,319 s each on 32 vCPUs (AMD EPYC, Intel Xeon).", "r²SCAN relaxation after a trajectory, in VASP, 5 runs (168 atoms): 744 to 1,009 s each on 32 vCPUs (AMD EPYC).", "single points in VASP (r²SCAN, PBEsol, RPBE), 3 runs (168 atoms): 344 to 436 s each on 32 vCPUs (AMD EPYC, Intel Xeon).", "single point in VASP (r²SCAN), 4 runs (168 atoms): 454 to 1,559 s each on 32 vCPUs (AMD EPYC, Intel Xeon).", "single points in VASP (r²SCAN, HSE06), 3 runs (168 atoms): 3,357 to 4,644 s each on 32 vCPUs (Intel Xeon).", "r²SCAN single point in VASP, with Bader's charges by critic2 (168 atoms): 213 s on 32 vCPUs (AMD EPYC)."]}